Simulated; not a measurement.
{"what": "the Al 2p, Ti 2p and O 1s XPS lines at a defect", "defect": "Al in place of N", "place": "2.3 Å from the electrode's outer plane at interface 1", "stack": "amorphous HfO₂ and amorphous SiO₂ between TiN(001) electrodes with 1.7 more O per nm²", "series": ["XPS lines: The electrode's outermost N site at interface 1, in a stack of amorphous HfO₂ and amorphous SiO₂ between TiN(001) electrodes with 1.7 more O per nm², by what takes it"], "model": "The clean cell has 311 atoms and an area of 116 Å², with sides of 10.8 and 10.8 Å. It repeats the electrode and the oxide with no vacuum, so it's a shorted capacitor with two interfaces, whose outer planes of metal are 23.0 Å apart. The amorphous HfO₂ lies at interface 1 and reaches 12.2 Å from it, and the amorphous SiO₂ at interface 2. The electrode is 5 atomic planes of rock-salt TiN(001). It has r²SCAN's lattice. The oxide has 2 O atoms beyond its formula for each interface. So thin a glass lies partly in layers along the electrodes. The clean stack has fields of its own, which a charged defect feels: its bands fall towards the boundary between the oxides from both sides, by about 1.2 eV through the SiO₂. The learned potential PET-MAD melted the oxide and cooled it over 19 ps to its bulk's density, with springs that kept the electrode whole, the silica fully bonded and the layers from mixing. r²SCAN took the lowest of 3 such stacks, tried 56 local disturbances on it (none of the last round lowered it by over 0.06 eV), and relaxed its atoms and period. It is one model, and a real interface has many structures. A barrier comes from a straight line through the oxide's inner potentials, extended towards the metal, though in a glass they can bend. ", "method": "XPS binding energies by ΔSCF in VASP 6.6.1, with plane waves to 420 eV and PAW potentials, in the meta-GGA r²SCAN, the meta-GGA LAK and the GGA PBEsol, each self-consistent. A binding energy is the total energy with one core electron taken from one atom, less the ground state's, with the atoms held. The valence electrons relax about the hole. The hole is spherical and has no spin, and the other core electrons are frozen, so there are no multiplets, spin–orbit splittings, satellites or widths. The structures were relaxed beforehand in our DFT code's r²SCAN. The runs have the one k-point (¼, ¼, 0), 0.2 eV of Gaussian smearing and no spin. The electron goes to the Fermi level, so the cell stays neutral. The hole's periodic images are removed by this study's own model of a Gaussian charge between grounded plates, with the oxide's calculated optical permittivity. The metal's electrons screen the hole, partly on its own atom, whose gain is counted in the bands within about 1 eV of the Fermi level. Holes are made only in the metal and within about 5.5 Å of it, since in so small a cell a further one and its images can pull the oxide's conduction band down to the Fermi level. The defect has the lowest form that a search found near its site, from starts that were built by rule or proposed by learned potentials. It's named as it was built, and its bonds show what it became. Only a few of the added and near atoms have a hole. Most near ones were picked for a bond to an added atom or for the largest change of their potential in our DFT code, so they aren't typical. The Fermi level sets its charge. Its own images are removed by that model too, with the static permittivity and a charge that is fitted to the far atoms' levels. The PAW files are Al_GW, Hf_sv_GW, N, O, Si_GW and Ti_sv. Where mixing didn't settle, a run went on by direct minimisation, and any error from FEXCP is that first try's.", "known_errors": "Against measurements, this study's HSE06 values (r²SCAN's at metals) were off on average by 0.32 eV (28.4%) in 55 shifts of atoms at interfaces or defects (with the right sign in 50 of the 51 of 0.3 eV or more), 0.33 eV (12.1%) in 16 shifts between layers (with the right sign in 16 of the 16 of 0.3 eV or more) and 0.42 eV (42% of a typical shift of 1 eV) in 38 lines counted from another element's or from a metal's Fermi level. Our marks are 25% with nine right signs in ten for each of the first two groups, and 0.5 eV for the third. By those, the first misses. Without GeO₂'s values, whose miss led us to change Ge's PAW file, the first group was 0.29 eV (26.6%) off, and the first misses. 49 more measured values have no calculated one. A measured peak's assignment to a bonding is itself often inferred, and some were measured on another shell, as Ga's and Ge's 3d. Of the shifts in the first two groups, O's 12 were 0.50 eV (32.1%) off. As a test of the frozen core, HSE06's shifts between gas molecules were set against all-electron ΔSCF in PySCF: Al 2p was, on average over 2 shifts, 0.15 eV (12%) off; Ti 2p was, in one shift, 0.29 eV (7%) too large; O 1s was, on average over 15 shifts, 0.02 eV (1%) off. The oxide's binding energies include this model's interface dipole, and are probably too high: against 18 measurements, such stacks' barriers for electrons in our DFT code's HSE06 were 0.8 eV off on average (25%) with oxidised interfaces and 1.3 eV (42%) with stoichiometric ones, mostly too low. In r²SCAN, in two stacks on Ru, a 4 × 4 mesh of k-points lowered the metal's line by 0.12 to 0.13 eV, which can be most of a metal atom's shift, and six of the oxide's by up to 0.06 eV (6% of a shift of 1 eV). In four stacks, twice the area moved eight of the oxide's lines by −0.07 to +0.12 eV. It raised most those whose hole draws part of an electron into the oxide, as happens where the barrier is low. ", "notes": ["With the defect, Al312 lies 2.4 Å from the site of N120, on which it was put; 14 bonds beyond the defect's own atoms have formed or broken, so the changes include a rearrangement of the stack.", "The clean stack has fields of its own, which a charged defect feels: its bands fall towards the boundary between the oxides from both sides, by about 1.2 eV through the SiO₂. "], "conventions": "A shift is positive where the binding energy is higher, and counts from a layer's mean line in the clean stack: Ti 2p from that of the electrode and O 1s from that of the amorphous HfO₂. A mean line is that of the layer's regular inner atoms, with their mean initial state and the mean screening of up to three of them. In the oxide they are those 3 to 5.5 Å from the metal, which screens them more than it would a thick film, and so unevenly that this zero is uncertain by a few tenths of an eV. A shift's initial-state part is that of the core's Kohn–Sham level in the ground state, and its final-state part is the rest, which comes from how the hole is screened. Each binding energy is calculated as a difference from the same line in a gas, and put on an absolute scale by the measured Al 2p at 79.33 eV in Al(C₅H₇O₂)₃ (as given in Schaaf, Lawrence Berkeley Laboratory preprint LBL-4176, 1975, on an old scale that is probably about 0.2 eV low), Ti 2p₃/₂ at 465.4 eV in TiCl₄ (as given in Kahk, Faraday Discuss., 236, 364, 2022) and O 1s at 539.9 eV in H₂O (as given in Huang, J. Chem. Theory Comput., 20, 7990, 2024). A shift uses no measured value. Bader charges are our DFT code's, in r²SCAN, without the hole. Atoms keep their numbers in the clean stack. A depth counts from the plane that divides two layers, which an interface's own atoms can lie on either side of. Added atoms follow the last. A change is an atom's binding energy with the defect, less its own in the clean stack. Places in Å count from the defect's centre, with z across the layers.", "mean_lines_of_the_clean_stack": [{"line": "Ti 2p", "layer": "electrode", "inner_atoms": 13, "of_which_a_hole_counts_in_the_mean": 1, "shift_eV": "the zero", "Ti 2p₃/₂ binding energy from the Fermi level, eV": {"r²SCAN": 455.13, "LAK": 455.0, "PBEsol": 455.57}, "standard_deviation_of_their_initial_state_shifts_in_PBEsol_eV": 0.04}, {"line": "O 1s", "layer": "amorphous HfO₂", "inner_atoms": 14, "of_which_a_hole_counts_in_the_mean": 3, "shift_eV": "the zero", "O 1s binding energy from the Fermi level, eV": {"r²SCAN": 531.36, "LAK": 531.4, "PBEsol": 531.33}, "standard_deviation_of_their_initial_state_shifts_in_PBEsol_eV": 0.29, "part of the line that is screening by the other layers, in the continuum model, eV": -0.28}, {"line": "O 1s", "layer": "amorphous SiO₂", "inner_atoms": 12, "of_which_a_hole_counts_in_the_mean": 3, "shift_eV": {"r²SCAN": 1.3, "LAK": 1.36, "PBEsol": 1.25}, "O 1s binding energy from the Fermi level, eV": {"r²SCAN": 532.67, "LAK": 532.76, "PBEsol": 532.59}, "standard_deviation_of_their_initial_state_shifts_in_PBEsol_eV": 0.3, "part of the line that is screening by the other layers, in the continuum model, eV": -0.7}], "the_same_atoms_in_the_clean_stack": [{"atom": "Ti128", "place": "in the electrode's outer plane at interface 1", "bonds_angstrom": {"N121": 2.062, "N120": 2.086, "O309": 2.087, "N127": 2.127, "N98": 2.151, "N108": 2.174}, "bader_charge": 1.97, "Ti 2p shift, eV": {"r²SCAN": 0.45, "LAK": 0.48, "PBEsol": 0.38}, "parts_of_PBEsol's_shift_eV": {"initial_state": 0.46, "final_state": -0.08}, "Ti 2p₃/₂ binding energy from the Fermi level, eV": {"r²SCAN": 455.58, "LAK": 455.48, "PBEsol": 455.95}}, {"atom": "O309", "place": "2.1 Å into the amorphous HfO₂ from the electrode's outer plane at interface 1", "bonds_angstrom": {"Hf195": 2.038, "Ti128": 2.087, "Hf174": 2.117}, "bond_angles_degrees": [97, 124, 135], "bader_charge": -1.33, "O 1s shift, eV": {"r²SCAN": -0.82, "LAK": -0.81, "PBEsol": -0.77}, "parts_of_PBEsol's_shift_eV": {"initial_state": -0.46, "final_state": -0.31}, "O 1s binding energy from the Fermi level, eV": {"r²SCAN": 530.54, "LAK": 530.59, "PBEsol": 530.56}, "its_gain_of_electrons_with_the_hole_in_r²SCAN": -0.01}], "with_the_defect": [{"place": "2.3 Å into the amorphous HfO₂ from the electrode's outer plane at interface 1", "new_bonds_angstrom": {"N121–Hf195": 2.25, "Ti129–O175": 2.46, "Hf137–O178": 2.36, "O165–Al312": 1.94, "O175–Hf195": 2.24, "O180–Al312": 1.85, "O181–Al312": 1.88, "Hf195–O308": 2.31, "Hf200–O202": 2.62, "O219–Al312": 1.89, "O309–Al312": 1.89}, "broken_bonds_angstrom": {"Hf133–O141": 3.11, "Hf136–O142": 3.15, "Hf149–O198": 3.12, "O166–Hf195": 4.03, "O180–Hf195": 3.95, "O183–Hf200": 3.13, "O191–Hf195": 4.05, "O192–Hf204": 2.98}, "atoms_with_a_hole": [{"atom": "Al312", "which": "added", "place": "2.3 Å into the amorphous HfO₂ from the electrode's outer plane at interface 1", "bonds_angstrom": {"O180": 1.853, "O181": 1.877, "O309": 1.886, "O219": 1.891, "O165": 1.945}, "bader_charge": 2.5, "Al 2p binding energy from the Fermi level, eV": {"r²SCAN": 75.56, "LAK": 75.66, "PBEsol": 75.39}, "its_gain_of_electrons_with_the_hole_in_r²SCAN": 0.11}, {"atom": "Ti128", "which": "3.4 Å from the defect's centre", "place": "in the electrode's outer plane at interface 1", "bonds_angstrom": {"N127": 1.982, "N98": 2.032, "N121": 2.099, "N108": 2.112, "O309": 2.22}, "bader_charge": 1.66, "Ti 2p shift, eV": {"r²SCAN": -0.18, "LAK": -0.17, "PBEsol": -0.21}, "parts_of_PBEsol's_shift_eV": {"initial_state": -0.19, "final_state": -0.02}, "Ti 2p₃/₂ binding energy from the Fermi level, eV": {"r²SCAN": 454.95, "LAK": 454.83, "PBEsol": 455.37}, "change_eV": {"r²SCAN": -0.63, "LAK": -0.65, "PBEsol": -0.58}, "parts_of_PBEsol's_change_eV": {"initial_state": -0.64, "final_state": 0.06}}, {"atom": "O309", "which": "bonded to the added Al", "place": "2.1 Å into the amorphous HfO₂ from the electrode's outer plane at interface 1", "bonds_angstrom": {"Al312": 1.886, "Hf195": 2.071, "Hf174": 2.163, "Ti128": 2.22}, "bader_charge": -1.51, "O 1s shift, eV": {"r²SCAN": 0.53, "LAK": 0.5, "PBEsol": 0.52}, "parts_of_PBEsol's_shift_eV": {"initial_state": 0.65, "final_state": -0.13}, "O 1s binding energy from the Fermi level, eV": {"r²SCAN": 531.89, "LAK": 531.9, "PBEsol": 531.85}, "its_gain_of_electrons_with_the_hole_in_r²SCAN": 0.0, "change_eV": {"r²SCAN": 1.35, "LAK": 1.31, "PBEsol": 1.3}, "parts_of_PBEsol's_change_eV": {"initial_state": 1.11, "final_state": 0.19}}], "near_atoms_angstrom": {"Al312": [0.0, 0.0, 0.0], "O180": [0.41, -0.33, 1.78], "O181": [0.2, -1.85, -0.24], "O309": [-1.85, -0.31, -0.23], "O219": [1.79, 0.54, -0.27], "O165": [-0.5, 1.87, -0.16], "Hf140": [1.52, 2.54, 0.41], "Hf132": [1.48, -2.26, 1.3], "Hf195": [-2.65, 1.56, 0.13], "Ti123": [1.97, 0.51, -2.38], "Hf174": [-1.95, -2.47, -0.1], "Ti110": [0.29, -2.09, -2.39], "Ti124": [-0.6, 2.28, -2.34], "Ti128": [-2.39, -0.33, -2.38], "N105": [2.28, -1.52, -2.34], "N112": [1.43, 2.6, -2.19], "O166": [0.58, 3.04, 2.03]}, "PBEsol's initial-state changes of the near atoms' lines, with no hole, eV": {"O180 1s": -0.02, "O181 1s": 0.94, "O309 1s": 1.11, "O219 1s": 0.78, "O165 1s": 0.82, "Hf140 4f": 0.38, "Hf132 4f": 0.21, "Hf195 4f": 0.32, "Ti123 2p": -0.54, "Hf174 4f": 0.31, "Ti110 2p": -0.45, "Ti124 2p": -0.31, "Ti128 2p": -0.64, "N105 1s": 0.03, "N112 1s": 0.15, "O166 1s": -0.02}}], "agreement_of_the_functionals_on_the_changes": {"margin": 0.1, "all methods": {"on_each_atom's_sign": {"agree": 2, "disagree": 0}, "on_each_pair's_order": {"agree": 1, "disagree": 0}}, "LAK against r²SCAN": {"on_each_atom's_sign": {"agree": 2, "disagree": 0}, "on_each_pair's_order": {"agree": 1, "disagree": 0}, "mean_difference": -0.03, "mean_absolute_difference_as_percent_of_the_mean_size": 3.0, "mean_absolute_difference_in_changes_between_atoms_as_percent_of_their_mean_size": 1.0}, "PBEsol against r²SCAN": {"on_each_atom's_sign": {"agree": 2, "disagree": 0}, "on_each_pair's_order": {"agree": 1, "disagree": 0}, "mean_difference": 0.0, "mean_absolute_difference_as_percent_of_the_mean_size": 5.1, "mean_absolute_difference_in_changes_between_atoms_as_percent_of_their_mean_size": 5.1}}, "median minutes for one hole on 32 CPUs, with each functional starting from the last one's orbitals": {"PBEsol": 18.2, "r²SCAN": 12.4, "LAK": 13.7}, "run_times": ["single points of the ground state in VASP, in PBEsol, then r²SCAN, then LAK, 2 runs (311 atoms): 2,135 to 2,896 s each on 32 vCPUs (AMD EPYC).", "single points with a core hole in VASP, in PBEsol, then r²SCAN, then LAK, 12 runs (311 atoms): 1,760 to 6,533 s each on 32 vCPUs (AMD EPYC, Intel Xeon)."]}